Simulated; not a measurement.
{"formula": "ZrPtAuZn", "space_group": "F-43m", "property": "optical response and colour of a metal", "method": {"name": "r²SCAN", "program": "dft", "known_error": "In our tests on 21 metals, its reflectance near 633 nm missed the measured one by 4 percentage points in the median, but by 19 to 28 in copper, TiN and AuAl₂, and in an earlier test by 38 in VN."}, "notes": ["The spectrum is that of independent particles, without local fields or spin–orbit coupling. The free electrons' damping isn't calculated, but taken as 0.1 eV. The transitions between bands are smeared by 0.1 eV, and their lifetimes, which would smooth peaks and dips, are left out.", "A reflectance is a flat surface's at normal incidence, and the colour is that of its mirror reflection in daylight. They and ε are means over polarisations. The film is free-standing and has that mean ε, and the sunlight is AM1.5G. The sphere is far smaller than the wavelength, and a value for a range is a mean over photon energy. The dip is the lowest clear local minimum from 390 to 750 nm, and its place is only rough.", "r²SCAN puts the filled d bands of Au too high, so any transitions from them begin too low, in a true metal by some tenths of an eV.", "The lowest plasmon is taken as the first energy at which ε₁ rises through zero with an ε₂ under 2, or under 5 if that zero is sharp. The strongest peak of energy loss can lie far higher. Over 8 eV ε₁ often grazes zero, so the plasmon can be many eV wide, and another zero could have counted. Its energy hasn't been tested against measurement."], "structure": {"cell": {"a": 6.502}, "sites": [["Zr", "4a", 0, 0, 0], ["Pt", "4c", 0.25, 0.25, 0.25], ["Au", "4d", 0.75, 0.75, 0.75], ["Zn", "4b", 0.5, 0.5, 0.5]], "relaxed_in": "r²SCAN", "starting_structure": "a calculated one from the Open Quantum Materials Database"}, "values": {"unscreened_plasma_energy_of_free_electrons_eV": 5.89, "lowest_plasmon_eV": 13.05, "interband_onset_eV": null, "reflectance_percent": {"450 nm": 35, "550 nm": 46, "633 nm": 43, "650 nm": 48}, "permittivity_at_633_nm": {"ε1": -1.6, "ε2": 7.8}, "dip_in_reflectance": {"wavelength_nm": 450, "reflectance_percent": 35}, "interband_ε2": {"0.5 eV": 98, "0.75 eV": 55, "1 eV": 26, "1.25 eV": 15, "1.5 eV": 10, "2 eV": 8.0, "3 eV": 9.9, "5 eV": 9.9}, "plasmonic_quality_−ε1/ε2_at_633_nm": 0.2, "colour_CIELAB": {"L*": 71, "a*": -2, "b*": 8, "C*": 9}, "sunlight_absorbed_by_an_opaque_piece_percent": 37, "daylight_through_a_10_nm_film_percent": 41, "absorption_of_a_small_sphere_in_water_um2_per_um3": {"400 to 700 nm": 22, "700 to 1350 nm": 5.4}, "mean_interband_ε2_from_800_to_2500_nm": 36}, "ground_state": {"method": "r²SCAN", "program": "dft", "energy_above_hull_meV_per_atom": 81, "magnetic_order": "none"}, "notes_on_the_results": {"notes": ["The mean ε₁ first rises through zero at 2.03 eV, but with an ε₂ of 9.0 that is too damped to count as a plasmon. The lowest zero that is sharp, or has little loss, is the plasmon at 13.05 eV.", "Up to 8 eV, the mean ε₂ of the transitions between bands has local peaks of 16 at 3.6 eV and 12 at 5.6 eV. It is already over 1 at 0.3 eV, the lowest energy that is looked at, so no onset is given. A clear window, in which it stays under 1 just above the plasmon, is looked for only where the plasmon lies under 5 eV.", "Between 0.5 and 5 eV, a small sphere of it in water absorbs with its most prominent peak at 1.88 eV, where its cross-section for each volume is 28 μm² per μm³ and ε is −3.8 + 7.1i. By 5 eV that cross-section has risen further, to 41. The sphere's plasmon needs ε₁ near −3.5 and a small ε₂."]}, "run_times": {"this_property": ["r²SCAN single point with independent-particle optics (4 atoms, 1,024 k-points, 64 bands, k·p interpolation between the k-points): 19 s on 4 vCPUs (AMD EPYC)."]}}